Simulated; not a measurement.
{"material": "amorphous SiO₂/largely crystalline HfO₂ with an oxide layer of 50% Ca and 50% Po", "family": "dipole layers between amorphous silica and largely crystalline hafnia", "design": {"dopant": "Ca", "codopant": "Po", "share": 50}, "added_cations_1e14_per_cm2": {"Ca": 3.63, "Po": 3.63}, "method": "Learned potentials made this structure. NEP89 quenched the two films, and PET-MAD relaxed them, and then, with every mass set to 25 u, melted the middle of the stack at 5000 K, held it at 3200 K for 4.5 ps, cooled it to 1400 K in 9 ps and then to 100 K, and relaxed it. r²SCAN at 500 eV (PAW, Γ point, dipole correction) then relaxed it for up to 12 steps, towards 0.12 eV/Å. Atoms tagged 0 stayed where the potentials put them, and those tagged 2 moved as one body. The undoped stacks' and crystalline oxides' values were calculated beforehand in the DFT code, with the same PAW files. A threshold shift is the vacuum step of a blank, which is the same stack with a layer of HfO₂, less this stack's.", "check_against_measurements": "This method missed its check: for six elements, differences between mean shifts were 0.32 V off, where 0.25 was allowed and predicting no change gives 0.44. That supports a large change's direction, and not its size. The other quantities are unchecked. No measured shift was compared for Ca. No measured shift was compared for Po.", "limits": "There is no silicon channel, gate metal or fixed charge, and the layer was put at the interface by hand. The potentials have no explicit long-range electrostatics. PET-MAD's energies favour large dipoles more than r²SCAN's do, so it probably exaggerates differences between layers. The slab's free faces can set its gap. The melt's height is fixed by an assumed volume for each oxide, which the added thickness mostly repeats.", "note": "This is one small glass. Its step scatters from glass to glass by 0.6 to 1.2 V, depending on the layer, so only the mean of many is a prediction. A state's shares are as the DFT code divides it among the atoms, and another division would give other shares.", "zero_of_the_shifts": "The blank only adds HfO₂ to HfO₂, which should shift nothing, yet its vacuum step lies 0.26 ± 0.05 V from that of the stack with no layer, for an unknown cause. So the zero of these shifts is unsure by about that much, and those from the blank were mostly more negative than the measured ones.", "threshold_shift_of_all_cells_V": {"mean": -0.968, "standard_error": 0.074, "cells": 127, "mean_from_the_stack_with_no_layer": -0.707}, "r2SCAN": {"vacuum_step_hafnia_less_silica_eV": -1.883, "slab_gap_eV": 3.324, "highest_filled_state_shares": {"O": 0.88, "Si": 0.03, "Hf": 0.01, "Po": 0.07, "Ca": 0.01}, "lowest_empty_state_shares": {"O": 0.47, "Si": 0.02, "Hf": 0.03, "Po": 0.47, "Ca": 0.01}, "threshold_shift_V": 0.106, "largest_force_left_eV_per_angstrom": 0.113, "dopants": {"Ca": {"effective_coordination_number": 4.95, "oxygen_bond_angstrom": 2.318, "share_of_its_oxygens_on_Si": 0.55, "share_of_its_oxygens_on_Hf": 0.45}, "Po": {"effective_coordination_number": 4.05, "oxygen_bond_angstrom": 2.1, "share_of_its_oxygens_on_Si": 0.75, "share_of_its_oxygens_on_Hf": 0.31}}, "Si_O_Si_bridges": 39, "oxygens_on_one_Si": 20, "O_O_bonds": 0}, "structure_from_the_learned_potentials": {"cell_angstrom": [10.5, 10.5, 29.0], "elements": "O O Si O Si Si Si O O O O Si O O O O O O O Si O Si O Si O Si Si O O Si O Si O O O O O Si O O Si O Si Si O O Si O O O O Si Si O O O Si O Si O O O O O O O O Si O Si Si O O O O O Hf O O Hf Hf Hf O O Hf O O O O O Hf O O Hf Hf Hf Hf O O O O O Hf O Hf O O O Hf O O O O O O O Hf Hf Hf Hf Hf O Hf Hf O O O O O O Hf O O Hf O O O Hf O O Hf O O O Po O Po O Ca O O O Po O Ca O Ca O O O O O Po Ca", "tags": "10101110010010010110101010010010010000111011101000000100111001110110001011212111111121122221121212111121122121122222111111212111111121111221111111111111111111111111", "positions_angstrom": [[3.526, 1.247, 9.806], [4.858, 1.587, 7.488], [4.964, 6.836, 9.366], [4.294, 5.002, 6.566], [0.335, 3.98, 11.532], [6.121, 2.244, 12.779], [1.605, 5.321, 16.314], [9.667, 4.363, 5.97], [8.791, 8.791, 8.114], [0.174, 2.602, 12.323], [9.619, 6.216, 7.634], [8.195, 3.984, 6.591], [4.182, 5.935, 10.458], [8.882, 0.385, 5.019], [7.023, 5.058, 6.235], [10.041, 3.949, 10.128], [2.601, 3.229, 5.754], [4.895, 1.212, 12.538], [7.037, 10.232, 10.726], [2.325, 1.642, 5.855], [6.113, 6.165, 12.545], [7.65, 1.052, 5.865], [9.416, 7.044, 14.105], [9.894, 7.629, 8.37], [3.208, 9.722, 12.914], [5.708, 5.776, 6.823], [1.197, 8.036, 6.094], [7.677, 4.851, 10.725], [0.794, 8.129, 7.692], [0.125, 5.529, 6.54], [8.106, 7.756, 11.343], [8.999, 10.402, 8.119], [2.305, 1.253, 7.458], [3.813, 4.452, 19.166], [0.942, 1.291, 5.112], [7.701, 0.554, 7.417], [5.988, 5.991, 8.41], [3.509, 1.893, 8.365], [9.42, 0.212, 12.095], [5.78, 3.651, 12.053], [5.631, 7.462, 13.417], [0.524, 9.231, 5.242], [6.858, 8.678, 11.144], [2.474, 8.292, 13.255], [1.88, 4.354, 11.166], [8.339, 3.732, 8.188], [2.305, 8.218, 16.419], [3.242, 3.494, 8.374], [4.696, 9.592, 6.931], [5.389, 7.23, 6.161], [7.774, 2.646, 5.812], [4.857, 0.524, 6.23], [4.173, 8.086, 6.838], [7.94, 2.296, 10.316], [3.883, 7.493, 8.332], [3.593, 0.827, 5.246], [8.47, 3.713, 9.795], [2.025, 7.018, 12.185], [6.946, 4.817, 12.178], [1.544, 5.079, 7.2], [6.196, 0.616, 5.331], [10.223, 5.107, 12.552], [7.784, 4.399, 13.488], [10.311, 7.31, 9.884], [0.556, 6.672, 5.473], [9.254, 0.358, 9.636], [4.005, 7.331, 13.409], [10.387, 0.167, 5.599], [2.803, 8.039, 5.978], [2.924, 4.26, 6.969], [8.315, 0.824, 10.974], [10.269, 0.291, 7.209], [5.11, 2.648, 20.685], [8.702, 1.088, 21.168], [6.116, 4.432, 22.157], [5.906, 2.41, 14.426], [1.842, 6.178, 23.134], [5.084, 6.178, 20.735], [2.408, 6.64, 16.97], [0.788, 0.212, 18.283], [4.639, 9.466, 18.425], [1.484, 2.646, 15.362], [5.781, 7.853, 17.818], [8.462, 7.96, 21.118], [9.527, 0.93, 22.912], [7.85, 2.201, 16.453], [7.446, 9.83, 19.568], [6.115, 0.932, 22.165], [8.313, 2.68, 23.259], [3.171, 7.93, 23.096], [7.004, 6.184, 21.539], [0.86, 8.949, 12.884], [2.063, 8.077, 14.83], [1.842, 9.676, 23.138], [4.076, 7.958, 21.331], [7.005, 2.681, 21.54], [7.434, 1.12, 18.023], [8.311, 6.174, 23.254], [5.991, 8.787, 12.539], [7.912, 4.95, 16.178], [3.542, 9.176, 16.763], [9.877, 6.72, 19.215], [9.529, 4.43, 22.899], [0.001, 5.718, 16.433], [6.356, 3.556, 16.165], [3.167, 0.928, 23.085], [0.09, 2.672, 22.196], [0.467, 0.722, 14.362], [7.005, 9.682, 21.542], [8.628, 4.253, 21.142], [2.624, 6.236, 21.271], [8.31, 9.676, 23.265], [0.089, 6.178, 22.198], [0.089, 9.676, 22.207], [6.114, 7.932, 22.166], [0.802, 4.425, 23.972], [4.082, 4.345, 21.248], [4.014, 0.957, 21.227], [7.053, 8.653, 16.278], [9.678, 2.712, 20.031], [3.629, 2.731, 17.978], [6.092, 10.294, 17.199], [9.527, 7.93, 22.908], [8.866, 5.599, 17.965], [3.169, 4.432, 23.084], [2.743, 9.665, 21.328], [1.6, 1.337, 16.846], [5.082, 9.682, 20.535], [7.122, 5.823, 19.277], [5.647, 2.483, 17.743], [5.184, 6.093, 18.571], [7.652, 2.43, 19.525], [0.802, 0.93, 23.981], [9.349, 5.092, 14.64], [6.204, 7.533, 14.887], [9.319, 0.169, 18.021], [0.752, 1.673, 19.574], [1.841, 2.677, 23.132], [0.8, 7.924, 23.979], [9.723, 3.96, 18.552], [9.112, 8.62, 19.172], [8.508, 7.806, 17.344], [0.472, 9.126, 19.54], [2.706, 2.68, 21.308], [10.061, 7.297, 11.963], [1.968, 3.957, 17.143], [4.139, 0.908, 14.496], [0.983, 8.907, 17.004], [10.203, 8.96, 15.076], [3.636, 0.866, 18.964], [7.504, 1.519, 12.522], [10.148, 3.284, 15.025], [3.281, 5.376, 12.22], [2.619, 1.978, 13.716], [4.433, 10.239, 10.909], [5.726, 8.104, 10.087], [1.518, 7.033, 19.391], [8.171, 9.884, 15.295], [5.233, 5.009, 16.933], [3.696, 7.791, 19.251], [1.916, 4.823, 14.798], [3.768, 2.491, 15.942], [0.94, 0.636, 12.394], [8.767, 1.441, 14.444]]}, "structure_after_r2SCAN": {"cell_angstrom": [10.5, 10.5, 29.0], "elements": "O O Si O Si Si Si O O O O Si O O O O O O O Si O Si O Si O Si Si O O Si O Si O O O O O Si O O Si O Si Si O O Si O O O O Si Si O O O Si O Si O O O O O O O O Si O Si Si O O O O O Hf O O Hf Hf Hf O O Hf O O O O O Hf O O Hf Hf Hf Hf O O O O O Hf O Hf O O O Hf O O O O O O O Hf Hf Hf Hf Hf O Hf Hf O O O O O O Hf O O Hf O O O Hf O O Hf O O O Po O Po O Ca O O O Po O Ca O Ca O O O O O Po Ca", "tags": "10101110010010010110101010010010010000111011101000000100111001110110001011212111111121122221121212111121122121122222111111212111111121111221111111111111111111111111", "positions_angstrom": [[3.531, 1.234, 9.798], [4.858, 1.587, 7.488], [4.922, 6.769, 9.351], [4.294, 5.002, 6.566], [0.341, 3.7, 11.528], [6.053, 2.05, 12.649], [1.598, 5.135, 16.174], [9.667, 4.363, 5.97], [8.791, 8.791, 8.114], [0.063, 2.257, 12.154], [9.619, 6.216, 7.634], [8.195, 3.984, 6.591], [4.111, 5.809, 10.367], [8.882, 0.385, 5.019], [7.023, 5.058, 6.235], [10.037, 3.881, 10.132], [2.601, 3.229, 5.754], [4.838, 1.003, 12.44], [6.997, 10.131, 10.639], [2.325, 1.642, 5.855], [6.048, 5.997, 12.472], [7.65, 1.052, 5.865], [9.258, 6.794, 13.982], [9.894, 7.629, 8.37], [2.994, 9.457, 12.634], [5.708, 5.776, 6.823], [1.197, 8.036, 6.094], [7.68, 4.766, 10.714], [0.794, 8.129, 7.692], [0.125, 5.529, 6.54], [8.08, 7.684, 11.321], [8.999, 10.402, 8.119], [2.305, 1.253, 7.458], [3.821, 4.189, 19.006], [0.942, 1.291, 5.112], [7.701, 0.554, 7.417], [5.988, 5.991, 8.41], [3.509, 1.893, 8.365], [9.301, -0.038, 12.073], [5.728, 3.478, 11.942], [5.552, 7.307, 13.322], [0.524, 9.231, 5.242], [6.827, 8.601, 11.13], [2.371, 8.009, 13.046], [1.909, 3.989, 11.191], [8.339, 3.732, 8.188], [2.283, 8.026, 16.208], [3.242, 3.494, 8.374], [4.696, 9.592, 6.931], [5.389, 7.23, 6.161], [7.774, 2.646, 5.812], [4.857, 0.524, 6.23], [4.173, 8.086, 6.838], [7.922, 2.213, 10.273], [3.883, 7.493, 8.332], [3.593, 0.827, 5.246], [8.472, 3.629, 9.781], [1.939, 6.682, 12.064], [6.885, 4.647, 12.125], [1.544, 5.079, 7.2], [6.196, 0.616, 5.331], [10.298, 4.762, 12.629], [7.71, 4.193, 13.426], [10.337, 7.445, 9.89], [0.556, 6.672, 5.473], [9.285, 0.33, 9.64], [3.936, 7.148, 13.232], [10.387, 0.167, 5.599], [2.803, 8.039, 5.978], [2.924, 4.26, 6.969], [8.271, 0.718, 10.943], [10.269, 0.291, 7.209], [5.168, 2.382, 20.519], [8.78, 0.84, 20.973], [6.179, 4.17, 21.973], [5.88, 2.198, 14.29], [1.904, 5.916, 22.95], [5.134, 5.913, 20.574], [2.368, 6.469, 16.808], [0.86, 0.038, 18.092], [4.619, 9.22, 18.27], [1.499, 2.501, 15.234], [5.831, 7.629, 17.732], [8.532, 7.728, 20.924], [9.589, 0.668, 22.727], [7.8, 1.982, 16.286], [7.525, 9.607, 19.377], [6.177, 0.67, 21.98], [8.375, 2.418, 23.074], [3.234, 7.668, 22.911], [7.067, 5.922, 21.354], [0.667, 8.571, 12.686], [1.974, 7.828, 14.633], [1.904, 9.414, 22.953], [4.14, 7.694, 21.166], [7.068, 2.419, 21.355], [7.43, 0.897, 17.855], [8.373, 5.912, 23.07], [5.969, 8.673, 12.533], [7.896, 4.706, 16.09], [3.571, 8.912, 16.554], [9.926, 6.522, 19.03], [9.591, 4.168, 22.714], [-0.004, 5.522, 16.256], [6.285, 3.326, 16.044], [3.23, 0.666, 22.9], [0.152, 2.41, 22.011], [0.471, 0.397, 14.252], [7.067, 9.42, 21.358], [8.696, 3.998, 20.957], [2.683, 5.977, 21.101], [8.373, 9.414, 23.08], [0.152, 5.915, 22.014], [0.151, 9.414, 22.023], [6.177, 7.67, 21.981], [0.864, 4.163, 23.787], [4.143, 4.073, 21.08], [4.082, 0.693, 21.063], [7.023, 8.426, 16.162], [9.727, 2.461, 19.836], [3.572, 2.466, 17.829], [6.061, 10.068, 17.059], [9.589, 7.668, 22.723], [8.867, 5.375, 17.831], [3.232, 4.17, 22.899], [2.804, 9.395, 21.153], [1.894, 1.19, 16.729], [5.148, 9.412, 20.352], [7.166, 5.581, 19.122], [5.608, 2.243, 17.62], [5.195, 5.867, 18.43], [7.684, 2.195, 19.345], [0.864, 0.668, 23.796], [9.32, 4.851, 14.545], [6.081, 7.345, 14.808], [9.397, 0.073, 17.847], [0.864, 1.53, 19.343], [1.903, 2.415, 22.948], [0.863, 7.662, 23.795], [9.744, 3.744, 18.384], [9.195, 8.417, 18.986], [8.547, 7.623, 17.17], [0.569, 8.944, 19.309], [2.765, 2.411, 21.132], [9.958, 6.976, 11.862], [1.948, 3.78, 17.016], [4.1, 0.816, 14.413], [0.991, 8.797, 16.76], [10.105, 8.673, 14.941], [3.642, 0.582, 18.824], [7.465, 1.373, 12.422], [10.14, 3.012, 14.945], [3.28, 5.139, 12.09], [2.577, 1.798, 13.598], [4.32, 10.071, 10.774], [5.661, 8.009, 10.123], [1.568, 6.759, 19.261], [8.121, 9.678, 15.186], [5.235, 4.84, 16.776], [3.717, 7.522, 19.08], [1.945, 4.601, 14.674], [3.879, 2.445, 15.753], [0.813, 0.316, 12.271], [8.754, 1.204, 14.329]]}, "run_times": ["melt and quench of 2 cells with the learned potential PET-MAD, 64 runs (164 atoms): 1,978 to 8,835 s each on 4 vCPUs (AMD EPYC, Intel Xeon).", "r²SCAN relaxation, 127 runs (164 atoms): 495 to 2,556 s each on 16 vCPUs (AMD EPYC, Intel Xeon).", "HSE06 single point, 4 runs (164 atoms): 1,406 to 2,789 s each on 16 vCPUs (Intel Xeon)."]}